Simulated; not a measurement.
{"formula": "Rb10Au4S", "space_group": "R-3m", "property": "electric field gradients and quadrupole couplings", "method": {"name": "r²SCAN", "program": "dft", "known_error": "In our tests on 74 crystals, none a known magnet or with a U, 83 quadrupole couplings lay typically 10% from the measured ones, but small ones can be far off, and in four salts with nearly degenerate d orbitals Fe's Mössbauer splittings were mostly 1.6 to 3 times too large."}, "notes": ["Spin–orbit coupling is left out, which can move the gradients at and beside Au. In our tests it moved some heavy elements' by next to nothing, and Bi's in Bi₂Se₃ by over half.", "The gradients are those of the magnetic state, whose order, uneven filling of the orbitals or slight distortion can give a site a gradient or an asymmetry that the structure's symmetry forbids. An NQR line leaves out the hyperfine field of that order, which would split it.", "The remaining notes are on the crystal's structure and ground state.", "r²SCAN can give a metal moments that are too large, or that the real one lacks, and can choose the wrong order."], "caution": "Some of these results are doubtful; see the notes after them.", "structure": {"cell": {"a": 5.73, "c": 72.398}, "sites": [["Rb", "6c", 0, 0, 0.0459], ["Rb", "6c", 0, 0, 0.1501], ["Rb", "6c", 0, 0, 0.251], ["Rb", "6c", 0, 0, 0.3467], ["Rb", "6c", 0, 0, 0.4486], ["Au", "6c", 0, 0, 0.2008], ["Au", "6c", 0, 0, 0.3963], ["S", "3a", 0, 0, 0]], "relaxed_in": "r²SCAN", "starting_structure": "a calculated one from the Alexandria database"}, "values": {"sites": null}, "ground_state": {"method": "r²SCAN", "program": "dft", "energy_above_hull_meV_per_atom": 47, "magnetic_order": "ferromagnetic", "kind_of_order_is_decided_in_this_method": false}, "notes_on_the_results": {"notes": ["The gradients are for atoms at rest. Vzz is the tensor's principal value of largest size, in 10²¹ V/m², and η its asymmetry. C_Q is the size of eQVzz/h, for ¹⁹⁷Au, which has spin 3/2 and Q = +547 mb (Stone, IAEA, INDC(NDS)-0833, 2021). A site's number counts its element's sites in the structure's order. None is given as a value, since a gradient at Au didn't settle.", "At Au1, Vzz = −1.94 along c (towards a neighbouring Rb) and η = 0, so ¹⁹⁷Au has C_Q = 25.7 MHz and its NQR line at 12.8 MHz.", "The gradient at Au2 didn't settle, since its Vzz of about +0.27 changes by 0.17 on a coarser mesh of k-points.", "By Löwdin's projections, Au1's d orbitals hold 9.95 electrons, and dxy + dx²−y² − (dxz + dyz)/2 − dz² is 0.00, with z along the axis of Vzz. These counts move charge from anions to cations, so they compare only between sites with like neighbours, and to about 0.03 electron. A positive imbalance makes Vzz more positive, but uneven p orbitals, which aren't counted, often outweigh it.", "Vzz at other sites: Rb1 −4.16, Rb2 +0.33, Rb3 +0.31, Rb4 +2.74, Rb5 +0.85, S −0.99.", "At another element's site that isn't called unsure, a coarser mesh of k-points may change the gradient by up to a quarter, or by 0.04 × 10²¹ V/m² where it is small.", "The remaining notes are on the crystal's structure and ground state.", "The magnetic order is undecided, since the lowest states are too close to rank with confidence."]}, "run_times": {"this_property": ["r²SCAN single point with electric field gradients, 2 runs (15 atoms, spin-polarised, 800 eV cutoff): 87 s (169 k-points) and 2.9 min (361 k-points) on 16 vCPUs (AMD EPYC).", "r²SCAN single point (15 atoms, 169 k-points, spin-polarised): 34 s on 16 vCPUs (AMD EPYC).", "Together these used 78 vCPU-minutes."]}}